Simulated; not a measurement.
{"material": "amorphous Zr₃₂Cu₃₁Ta₁₉P₁₈", "family": "amorphous metals", "design": {"base": "Zr", "second": "P", "second_percent": 18, "third": "Cu", "third_percent": 31, "fourth": "Ta", "fourth_percent": 19}, "nominal_atomic_percent": {"Cu": 31.0, "P": 18.0, "Ta": 19.0, "Zr": 32.0}, "method": "One cell of this glass, which learned potentials quenched from the melt and DFT then relaxed. One cell's values scatter about the glass's. So fast a quench leaves more disorder than a real glass has, and the composition may really crystallise or unmix. VASP then calculated the cells in r²SCAN at one k-point, without spin. A cell counts as relaxed if no force is over 0.15 eV/Å. For the moduli, our DFT code relaxed the atoms of this cell further, to a tolerance of 0.01 eV/Å, in r²SCAN at one k-point, at VASP's volume and with spin treated as in VASP. Atoms moved by up to 0.38 Å, so the moduli are of a slightly different structure from the other values'. Our DFT code then relaxed the atoms again under each of six strains, at ±1%. A cell gives no moduli if an atom then moves by over 0.15 Å. One k-point is coarse for a metal, so a finer mesh could move the moduli either way. The moduli are Voigt's averages, an upper bound. Neighbours are counted within the mean of their solid-angle shells (but within 0.4 Å of the sum of their covalent radii for a pair of B or P with B, Si, P or Ge), and their means are over the atoms. The mean bond length averages each kind of bond's median. The formation energy is from the elements' crystals and molecules, whose runs had their own cutoff and k-meshes, with no correction.", "check_against_measurements": {"summary": "Against measurements on amorphous metals, this method's mean error, and its root-mean-square error in a change, were: density 3% high and 9% (31 cases); Young's modulus 9% low and 17% (58 cases, and 2 with no value). Over amorphous materials of all sorts, they were 1% high and 2% for 50 bond lengths, and 1% high and 13% for 53 coordination numbers. No formation energy or thermal conductivity was compared. Magnetisations were compared almost only for alloys rich in Fe, Co and Ni. The spins start parallel, so a dilute alloy can keep a moment here and really be no ferromagnet, as Co₄₅Y₅₅ did, with 0.12 T. Moduli for which DFT relaxed the atoms under strain, as here, weren't compared with measurements. In those that were, a learned potential proposed how the atoms shift, which relaxes them less fully, and so gives stiffer values. So this record's method is probably further below measured moduli, on average, than that comparison shows.", "properties": {"density": {"bar": "missed, with an error in a change of 9%, against a bar of 5.5% and 80% for predicting no change", "least_change_taken_as_resolved": "10%"}, "Young's modulus": {"bar": "unchecked", "least_change_taken_as_resolved": "22%"}}}, "atoms_in_the_cell": {"Cu": 31, "P": 18, "Ta": 19, "Zr": 32}, "density_g_per_cm3": 8.806, "youngs_modulus_gpa": 120.911, "mean_coordination": 11.58, "mean_bond_length_angstrom": 2.856, "formation_energy_ev_per_atom": -0.405, "bulk_modulus_gpa": 143.293, "shear_modulus_gpa": 44.473, "failures": [], "structure_from_the_learned_potential": {"cubic_cell_side_angstrom": 11.895, "positions_angstrom": {"Cu": [[7.314, 10.801, 0.576], [7.975, 8.858, 11.161], [4.096, 3.048, 1.653], [2.943, 9.46, 6.309], [2.097, 5.265, 4.276], [7.229, 1.971, 9.401], [8.375, 7.415, 1.19], [2.565, 5.353, 6.708], [4.714, 6.201, 10.29], [1.638, 8.858, 4.393], [9.863, 6.49, 6.051], [6.37, 3.849, 2.991], [7.915, 9.779, 7.491], [5.462, 5.995, 0.777], [3.924, 8.224, 11.035], [6.67, 5.124, 5.356], [5.73, 2.989, 7.4], [4.625, 1.246, 5.979], [11.893, 3.698, 4.341], [8.534, 1.201, 11.436], [2.719, 0.213, 7.204], [2.605, 2.344, 3.653], [0.794, 9.027, 9.425], [7.952, 5.045, 1.399], [3.39, 5.06, 0.161], [10.519, 0.067, 10.748], [1.861, 3.298, 5.639], [4.17, 5.193, 2.757], [6.998, 2.668, 5.07], [6.146, 3.776, 0.552], [0.552, 2.893, 9.268]], "P": [[11.616, 11.458, 4.884], [3.379, 0.116, 10.967], [6.015, 10.824, 8.348], [7.224, 0.256, 2.452], [0.378, 7.911, 1.506], [9.104, 7.095, 3.617], [10.801, 3.508, 2.415], [0.785, 4.38, 11.323], [8.05, 10.523, 5.42], [4.887, 8.362, 7.027], [0.211, 11.724, 0.567], [2.605, 10.101, 2.609], [10.909, 10.425, 9.131], [7.667, 6.728, 8.16], [5.404, 8.604, 3.48], [0.368, 6.632, 8.707], [9.562, 2.372, 6.427], [9.613, 7.226, 10.976]], "Ta": [[7.398, 6.094, 10.6], [0.71, 7.594, 6.434], [5.279, 3.694, 9.956], [5.187, 1.356, 3.385], [0.619, 10.338, 7.032], [8.333, 3.595, 10.996], [6.628, 6.495, 3.055], [8.511, 2.544, 1.954], [11.813, 1.222, 2.879], [5.015, 10.742, 2.204], [5.895, 8.438, 0.849], [0.085, 10.237, 2.638], [4.804, 0.959, 9.137], [5.418, 10.488, 10.883], [9.986, 11.54, 7.071], [9.919, 2.037, 8.926], [2.402, 4.957, 9.406], [2.856, 2.643, 10.984], [6.156, 8.408, 9.209]], "Zr": [[0.221, 1.522, 6.536], [5.401, 10.494, 5.482], [3.465, 10.235, 8.827], [7.316, 0.818, 6.98], [3.892, 7.067, 5.052], [11.585, 4.596, 6.925], [10.86, 9.369, 11.678], [1.529, 4.08, 1.913], [2.512, 0.756, 1.485], [9.629, 11.686, 1.426], [1.064, 0.256, 9.66], [11.207, 2.364, 0.013], [2.45, 11.754, 4.594], [9.897, 8.098, 8.447], [8.196, 11.161, 9.741], [2.98, 2.796, 7.906], [10.583, 5.662, 0.951], [5.262, 5.727, 7.697], [3.158, 7.571, 2.064], [2.137, 9.853, 0.034], [10.357, 9.116, 5.155], [4.463, 3.836, 5.036], [9.207, 0.73, 4.323], [7.899, 9.501, 3.008], [1.331, 6.919, 11.221], [9.082, 4.405, 4.332], [2.887, 7.504, 8.468], [5.756, 1.252, 0.183], [8.166, 4.232, 7.789], [11.777, 6.617, 3.785], [10.576, 4.968, 9.829], [7.251, 7.773, 5.731]]}}, "structure_relaxed_by_dft": {"cubic_cell_side_angstrom": 11.877, "positions_angstrom": {"Cu": [[7.558, 10.833, 0.484], [8.092, 8.792, 11.097], [3.987, 3.002, 1.756], [2.991, 9.392, 6.353], [2.108, 5.923, 4.243], [7.168, 1.878, 9.364], [8.551, 7.457, 1.246], [2.543, 5.422, 6.656], [4.587, 6.1, 10.282], [1.688, 8.656, 4.388], [9.699, 6.474, 6.223], [6.083, 3.987, 2.909], [7.979, 9.837, 7.411], [5.302, 6.108, 0.715], [4.099, 8.197, 11.131], [6.42, 5.214, 5.257], [5.662, 2.973, 7.231], [4.57, 1.248, 5.86], [11.216, 3.327, 4.52], [8.574, 1.188, 11.369], [2.794, 0.117, 7.165], [2.618, 2.04, 3.886], [0.802, 8.977, 9.454], [7.696, 5.136, 1.226], [3.274, 4.918, 0.237], [10.666, 0.055, 10.809], [1.501, 3.793, 5.224], [3.989, 5.254, 2.672], [6.777, 2.731, 4.982], [5.815, 3.863, 0.369], [0.574, 2.842, 9.163]], "P": [[11.633, 11.376, 4.884], [3.427, 0.059, 10.927], [6.14, 10.926, 8.386], [7.235, 0.311, 2.359], [0.395, 7.881, 1.53], [9.037, 7.099, 3.631], [10.416, 2.935, 2.491], [0.932, 4.372, 11.597], [8.159, 10.64, 5.37], [4.919, 8.378, 7.145], [0.286, 11.683, 0.663], [2.66, 10.078, 2.483], [10.951, 10.436, 9.136], [7.791, 6.658, 7.999], [5.538, 8.727, 3.504], [0.346, 6.6, 8.755], [9.76, 2.455, 6.433], [9.668, 7.04, 11.106]], "Ta": [[7.368, 6.09, 10.472], [0.742, 7.566, 6.504], [5.145, 3.654, 9.724], [5.204, 1.292, 3.352], [0.681, 10.269, 7.058], [8.202, 3.569, 10.935], [6.607, 6.574, 3.002], [8.021, 2.675, 1.881], [0.201, 1.11, 2.956], [5.11, 10.735, 2.1], [6.109, 8.443, 0.894], [0.106, 10.152, 2.687], [4.696, 0.965, 9.028], [5.528, 10.443, 10.874], [10.067, 11.575, 7.045], [9.966, 2.003, 8.962], [2.275, 4.9, 9.387], [2.861, 2.59, 10.876], [6.375, 8.397, 9.145]], "Zr": [[0.406, 1.523, 6.38], [5.499, 10.492, 5.59], [3.535, 10.157, 8.878], [7.425, 0.909, 6.896], [4.126, 7.188, 5.063], [11.494, 4.602, 7.006], [10.773, 9.358, 11.752], [1.358, 3.986, 2.337], [2.621, 0.684, 1.45], [9.729, 0.075, 1.545], [1.154, 0.274, 9.512], [11.27, 2.349, 0.026], [2.528, 11.445, 4.599], [9.898, 8.075, 8.634], [8.403, 11.104, 9.694], [2.923, 2.826, 7.671], [10.464, 5.347, 1.138], [5.306, 5.738, 7.643], [3.271, 7.616, 2.051], [2.141, 9.786, 11.844], [10.373, 9.058, 5.273], [4.202, 3.871, 4.9], [9.249, 0.966, 4.289], [8.052, 9.616, 2.988], [1.347, 6.888, 11.27], [8.79, 4.488, 4.243], [2.932, 7.436, 8.532], [5.761, 1.247, 0.115], [8.104, 4.143, 7.865], [11.583, 6.598, 3.809], [10.651, 4.878, 9.943], [7.255, 7.867, 5.668]]}}, "run_times": ["tight r²SCAN relaxation in our DFT code, 6 runs (100 atoms): 29 to 113 s each on 16 vCPUs (AMD EPYC, Intel Xeon).", "r²SCAN relaxations in our DFT code at a strain of each sign, 21 runs (100 atoms): 63 to 295 s each on 16 vCPUs (AMD EPYC, Intel Xeon)."]}